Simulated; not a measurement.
{"step": "RuCl2(CO)3* → RuCl(CO)3* + Cl*", "covered_by": "Ru*, 16 in the cell, or 16.5 a nm²", "face": "CsCl-type RuSi(110)", "about": "Part of a network of reactions for the thermal atomic layer deposition of RuSi on itself. The slab was cut from the crystal at rev-vdW-DF2's lattice (a = 2.931 Å), and is 6.3 Å thick, with its lowest 50% of atoms held and Ru and Si outermost. In rev-vdW-DF2 it had the lowest surface energy of 8 endings of 5 low-index faces that aren't polar, each in its smallest cell, at chemical potentials midway between those of the film's equilibria with its two neighbouring solids. In rev-vdW-DF2's tests of this slab with Cl, CO and an adatom, a finer k-mesh than the energies' moved an energy of adsorption by up to 0.03 eV (1.5%), a wider cell (where the site was the same) by 0.02 eV (1.1%), and more held layers by 0.04 eV (2.2%), where the percentages are of those energies' mean size. The film is taken to be this form of the crystal, though it may grow in another, or be amorphous.", "method": "Plane-wave PAW DFT in our DFT code. rev-vdW-DF2 made the structures and vibrations, from starts that learned potentials proposed, and r²SCAN+rVV10, optB88-vdW and RPBE are single points on those structures. optB88-vdW is close kin to rev-vdW-DF2, so their agreement shows little. RPBE has no dispersion, so it binds large fragments too weakly, to the slab and to each other. A star marks what is adsorbed. Energies are electronic, with no zero-point energy unless they say so. PET-MAD ran with D3 dispersion. The slab is Ru32Si32, with its lowest 32 atoms held, in a cell of 0.97 nm² by 27.5 Å, with a dipole correction. Its k-mesh is 2×2 shifted for structures and 3×3 for energies, which are extrapolated from a Gaussian smearing of 0.2 eV. Each energy had a search for lower electronic states. rev-vdW-DF2's also tested for a magnet, and the other methods have spin only where it found one. But r²SCAN+rVV10, which favours magnets, was tried with spin on this layer in any case. In a bond or a structure the slab's atoms are marked (s) and the layer's (l), and z is from the slab's highest atom under the layer alone. Atoms count as bonded within 1.22 times the sum of their covalent radii plus 0.1 Å, and hollows of different stacking aren't told apart. Wavenumbers are with the slab held still, so by the reduced mass the stretch of a bond to one of its atoms is too low, by up to about half where that atom is much the lighter. The layer is held still too, so the stretch of a heavy atom's bond to one of its light atoms can be several times too low. The layer serves as the surface. Its atoms stay near their places in the lowest arrangement found in which all touch the slab, and none of the slab's moves by over about 1.8 Å. Each energy is taken against that layer alone. Whatever the equation names is added to the whole layer. Whether such a layer would form, or last at a process's temperature, isn't tested here. Each reactant and product is at its lowest found, in a cell of its own with the whole layer.", "the_layer_alone_in_rev-vdW-DF2": {"copies_by_their_bonds": {"Ru to 2 Ru and 2 Si": 8, "Ru to 2 Ru": 8}, "contacts_of_bonding_length_between_copies": {"Ru–Ru": 44}}, "search": "The learned potential PET-MAD began 18 scans and 40 guesses with the bonds half made, and refined the lowest. DFT tried 4 of its lowest paths, and a lower one may exist. Moves between sites are taken to be faster than the step.", "known_errors": ["Against 15 barriers of small molecules on Ru, Rh, Ir and NiAl, derived from measurements (three are those of functionals that match molecular beams, one of them RPBE), the mean absolute error was 0.41 eV (46% of the mean size) in rev-vdW-DF2, 0.50 (55%) in r²SCAN+rVV10, 0.35 (39%) in optB88-vdW and 0.16 (18%) in RPBE. On average rev-vdW-DF2 put the 7 from the gas 0.56 eV (77%) too low, the 5 splittings on the surface 0.29 eV (31%) too low and the 3 recombinations 0.28 eV (22%) too high. In rev-vdW-DF2, 29 differences between them of over 0.2 eV (0.87 on average) were 58% off, and 86% had the right sign. So rev-vdW-DF2 missed our pass mark (0.2 eV and 25%, with differences under 50% off and 85% right in sign). RPBE met it. Trends between faces are barely tested. No measured case had a halogen, a precursor or a large ligand, or was on Mo or a silicide.", "In all 26 whole reactions that were checked against tabulated enthalpies (of metal halides, carbonyls and RuO₄), all four methods put the way from the gaseous precursor to the film too far uphill, by a mean 1.6 to 1.9 eV a molecule (47% to 57% of the mean size). Their spread doesn't show this error, and how it's shared among the steps is unknown.", "That check is of clean faces. Among spectators only two values were checked, water's binding among O on Ru and CO's barrier to burning among O on Rh (with 0.44 of a layer, against the measured 0.5), and the mean absolute error was 0.18 eV (20% of the mean size) in rev-vdW-DF2, 0.33 (37%) in r²SCAN+rVV10, 0.18 (21%) in optB88-vdW and 0.27 (30%) in RPBE. These are too few for a pass.", "A lower arrangement may exist. A fragment that is no step's reactant has seldom had such a start.", "Of 161 random states and tops on covered faces, a search twice as long from another seed found one lower by over 0.1 eV for 29 (18%), by 1.12 eV at most, and only a higher one for 25. It found one for 1 of the 2 that had none.", "In 14 random cases with no spin in the narrower cells, VASP's r²SCAN+rVV10 gave the saddles' heights over their two ends within 0.008 eV of this program's on average (1.0% of their mean size), and 0.04 eV at worst."], "outcome": "On the lowest proposed path DFT found no saddle, and its start relaxed straight to the products. The top is no stationary point: DFT relaxed it with its reacting coordinates held where PET-MAD's path was highest, and with springs on any other bond within the adsorbate that was about to part.", "top_above_the_reactants_eV": {"covered": {"r²SCAN+rVV10": -0.1, "optB88-vdW": 0.02, "RPBE": 0.07}, "clean": {"rev-vdW-DF2": 0.28, "r²SCAN+rVV10": 0.27, "optB88-vdW": 0.28, "RPBE": 0.19}}, "top_above_the_free_molecule_eV": {"covered": {"r²SCAN+rVV10": -6.89, "optB88-vdW": -5.81, "RPBE": -3.66, "signs": "agree"}, "clean": {"rev-vdW-DF2": -2.88, "r²SCAN+rVV10": -3.1, "optB88-vdW": -2.82, "RPBE": -0.99}}, "rates": {"about": "By transition-state theory, at kT/h over the highest in free energy of the top and the two sides, with no tunnelling, diffusion or count of equivalent paths. Where two fragments meet, a constant is per site, and is to be multiplied by both coverages. The adsorbate's atoms vibrate harmonically on a rigid slab, with imaginary modes and those under 50 cm⁻¹ raised to that, which understates the entropy of what is loosely bound. They leave out the layer's own vibrations and the entropy of its arrangements. The products apart have no energy here, so no rise to them is counted.", "°C": [200, 300, 400], "forward": {"rev-vdW-DF2_zero_point_change_to_the_top_eV": 0.01, "rev-vdW-DF2_prefactor_over_the_top_at_300_°C_per_s": "1.1e+12", "log10_rate_constant_per_s": {"rev-vdW-DF2": [12.3, 12.2, 12.2], "r²SCAN+rVV10": [12.9, 12.8, 12.6], "optB88-vdW": [11.7, 11.7, 11.8], "RPBE": [11.1, 11.3, 11.4], "range": [1.8, 1.5, 1.2], "range_without_RPBE": [1.2, 1.1, 0.8]}}, "from_the_gas": {"about": "Of an ideal gas that is trapped at every collision, and then either leaves or takes this step, on 15 sites a nm².", "collisions_per_site_and_s_at_10_Pa": [5000.0, 4600.0, 4200.0], "log10_chance_per_collision": {"rev-vdW-DF2": [0.0, 0.0, 0.0], "r²SCAN+rVV10": [0.0, 0.0, 0.0], "optB88-vdW": [0.0, 0.0, 0.0], "RPBE": [0.0, 0.0, 0.0], "range": [0.0, 0.0, 0.0], "range_without_RPBE": [0.0, 0.0, 0.0]}}}, "in_rev-vdW-DF2": {"apart": {"RuCl2(CO)3*": "Ru to 4 Ru; C to 2 Ru; O to 1 Ru (×2); C to 3 Ru; Cl to 1 Ru; Cl to 2 Ru", "Cl*": "Cl to 2 Ru"}, "along_the_path": {"top": {"eV_against_the_top_on_the_structures_mesh": 0.0, "parting_Ru1–Cl8_Å": 3.0, "bonded": "Ru to 4 Ru; C to 2 Ru; O to 1 Ru (×2); C to 3 Ru; Cl to 3 Ru; Cl to 2 Ru"}, "after": {"eV_against_the_top_on_the_structures_mesh": -0.04, "parting_Ru1–Cl8_Å": 3.21, "bonded": "Ru to 4 Ru; C to 2 Ru; O to 1 Ru (×2); C to 3 Ru; Cl to 3 Ru (×2)"}}, "at_the_top": {"bonds_to_the_slab_Å": {"Ru1–Ru(l)": [2.77, 2.78, 2.78, 2.88], "C2–Ru(l)": [2.03, 2.34], "O3–Ru(l)": [2.13], "C4–Ru(l)": [2.08, 2.18, 2.48], "O5–Ru(l)": [2.01], "Cl8–Ru(l)": [2.36, 2.52, 2.74], "Cl9–Ru(l)": [2.34, 2.43]}, "own_bonds_Å": {"Ru1–C2": 1.95, "C2–O3": 1.25, "Ru1–C4": 1.97, "C4–O5": 1.28, "Ru1–C6": 1.9, "C6–O7": 1.15, "Ru1–Cl9": 2.69}, "bader_charge_e": -1.62, "bader_charges_e": {"Ru1": 0.61, "C2": 0.49, "O3": -1.05, "C4": 0.35, "O5": -1.03, "C6": 0.93, "O7": -1.08, "Cl8": -0.43, "Cl9": -0.4}, "work_function_eV": {"the_layer_alone": 5.37, "with_it": 5.52}, "wavenumbers_cm-1": "35i 47 54 88 106 115 132 159 175 179 196 228 260 320 324 359 398 405 433 449 457 476 544 614 1278 1436 1995", "structure_Å": "Ru1 0.00 0.00 4.28; C2 -0.44 1.88 4.00; O3 -0.19 3.02 4.42; C4 1.88 0.18 3.74; O5 2.90 0.72 4.29; C6 0.27 0.19 6.15; O7 0.49 0.39 7.27; Cl8 -2.99 0.01 4.08; Cl9 0.54 -2.64 4.39; Ru(l) -1.59 1.31 2.43; Ru(l) -0.99 -1.21 1.86; Ru(l) 1.03 1.06 1.93; Ru(l) 1.54 -1.47 2.51; Ru(l) -0.05 3.48 2.35; Ru(l) 3.63 1.50 2.59; Ru(l) -4.17 1.09 1.85; Ru(l) -3.63 -1.50 2.38; Ru(l) -0.01 -3.61 2.33"}}, "notes": ["Past the top further bonds part, to give Ru(CO)3* + 2 Cl*, so the path doesn't end at the equation's products.", "Where a top lies below the reactants or the products, the barrier is only the rise to the higher of those."], "doubts": ["Some of these results are doubtful; see the notes after them."], "notes_on_the_results": {"doubts": ["RuCl2(CO)3* had the program's warning on its electronic state: changed order, unconfirmed state.", "In rev-vdW-DF2 3 of 5 starts of RuCl2(CO)3* didn't stay as they were. The lowest of those became RuCl(CO)3* + Cl*, 0.10 eV below the given state, which may be short-lived.", "On PET-MAD 52 of 112 starts of RuCl2(CO)3* broke up, so it may split as it lands. Its state is only the lowest that stayed whole.", "Cl* moves distant atoms of the slab or the layer by up to 0.45 Å, so its energy may include a change of the face itself.", "Cl* had the program's warning on its electronic state: changed order, unconfirmed state.", "The top had the program's warning on its electronic state: changed order, unconfirmed state.", "The layer alone has a moment in r²SCAN+rVV10 that differs from rev-vdW-DF2's by over 2 μB, so that energy may include the slab's own magnetism.", "The layer alone had the program's warning on its electronic state: lower energy magnetic state, saddle point, unconfirmed state."]}, "run_times": ["a search for a fragment's layers with the learned potential PET-MAD (84 atoms): 1,444 s on 16 vCPUs (AMD EPYC).", "anneals by molecular dynamics, and relaxations with a learned potential, and not DFT (80 atoms): 125 s on one shared H100.", "relaxations with a learned potential, and not DFT (80 atoms): 1 s on one shared H100.", "rev-vdW-DF2 relaxation of a slab in our DFT code, 5 runs (80 atoms): 106 to 271 s each on 16 vCPUs (AMD EPYC, Intel Xeon).", "rev-vdW-DF2 single point on a slab in our DFT code, with a search for lower electronic states, 4 runs (80 to 89 atoms): 50 to 307 s each on 16 vCPUs (AMD EPYC, Intel Xeon).", "a search for a fragment's poses with the learned potential PET-MAD (89 atoms): 1,447 s on 16 vCPUs (AMD EPYC).", "a search for a step's saddles with the learned potential PET-MAD (89 atoms): 849 s on 16 vCPUs (Intel Xeon).", "rev-vdW-DF2 search for a saddle and its ends in our DFT code, with the learned potential PET-MAD choosing the steps (89 atoms): 1,675 s on 16 vCPUs (AMD EPYC).", "r²SCAN+rVV10 single point on a slab in our DFT code, with a search for lower electronic states, 4 runs (80 to 89 atoms): 245 to 4,628 s each on 16 vCPUs (AMD EPYC, Intel Xeon).", "optB88-vdW single point on a slab in our DFT code, with a search for lower electronic states, 2 runs (80 to 89 atoms): 58 to 60 s each on 16 vCPUs (AMD EPYC).", "RPBE single point on a slab in our DFT code, with a search for lower electronic states, 2 runs (80 to 89 atoms): 39 to 41 s each on 16 vCPUs (AMD EPYC).", "rev-vdW-DF2 force constants of an adsorbate by finite differences in our DFT code, 2 runs (89 atoms): 535 to 586 s each on 16 vCPUs (AMD EPYC, Intel Xeon)."]}